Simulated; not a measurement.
{"formula": "BaCrThN4", "space_group": "P2_1/m", "property": "spin–orbit splittings at the band edges", "method": {"name": "r²SCAN with spin–orbit coupling", "program": "dft", "known_error": "In our tests on 11 semiconductors with no atom heavier than tellurium, r²SCAN's split-off energies were typically 5% under the measured ones (in Carrier and Wei, arXiv:cond-mat/0403409), while its gaps are usually too narrow, and its spin splittings have had only one test against measurement (Sakano et al., arXiv:1205.3005)."}, "notes": ["The bands, and so the gap, were made self-consistent with spin–orbit coupling, with no atom moved.", "The crystal has an inversion, which with time reversal keeps every level twofold, so no band's spins are split.", "Coordinates of k are in the reciprocal axes of the conventional cell.", "The remaining notes are on the crystal's structure and ground state.", "The gap in r²SCAN is typically 20 to 30% too narrow, by our tests."], "structure": {"cell": {"a": 5.927, "b": 5.608, "c": 7.482, "beta": 106.68}, "sites": [["Ba", "2e", 0.2208, 0.25, 0.425], ["Cr", "2e", 0.7283, 0.25, 0.8245], ["Th", "2e", 0.2674, 0.25, 0.9429], ["N", "2e", 0.9105, 0.25, 0.0471], ["N", "2e", 0.9141, 0.25, 0.6827], ["N", "4f", 0.4583, 0.5088, 0.2022]], "relaxed_in": "r²SCAN", "starting_structure": "a calculated one from the Alexandria database"}, "values": {"r²SCAN_gap_without_the_coupling_eV": 1.95, "r²SCAN_gap_with_the_coupling_eV": 1.93, "valence_top_at": "near k = (0, 0.35, 0)", "conduction_bottom_at": "near k = (0.25, 0, −0.04)", "valence_spin_splitting_meV": 0, "valence_spin_splitting_coefficient_α_eV_Å": 0, "conduction_spin_splitting_meV": 0, "conduction_spin_splitting_coefficient_α_eV_Å": 0}, "ground_state": {"method": "r²SCAN", "program": "dft", "energy_above_hull_meV_per_atom": 6, "magnetic_order": "none"}, "notes_on_the_results": {"notes": ["Without the coupling, neither edge is a threefold level that lies clear of the other bands, so no split-off energy is given."]}, "run_times": {"this_property": ["r²SCAN+SOC single point with band energies (14 atoms, 36 k-points, with a search for the band edges over many further k-points): 22 s on 16 vCPUs (Intel Xeon)."]}}